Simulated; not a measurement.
{"formula": "Fe3RhN", "space_group": "Pm-3m", "property": "magnetic moments under pressure", "method": {"name": "r²SCAN, from cells of slightly less and more volume with the shape and atoms relaxed, at 0 K", "program": "dft", "known_error": "In our tests of r²SCAN on three strongly magnetic metals, the net moment's fall with pressure was within 12% of the measured one in two of them, but three times too small in YFe₂, and in 29 crystals whose d ln m/d ln V was 1 or more, another meta-GGA found no magnetic order in half, and typically differed by a factor of two in the rest."}, "notes": ["The remaining notes are on the crystal's structure and ground state.", "r²SCAN can give a metal moments that are too large, or that the real one lacks, and can choose the wrong order."], "caution": "Some of these results are doubtful; see the notes after them.", "values": {"log_moment_slope_with_log_volume": 0.42, "hydrostatic_bulk_modulus_GPa": 218}, "structure": {"cell": {"a": 3.837}, "sites": [["Fe", "3c", 0, 0.5, 0.5], ["Rh", "1a", 0, 0, 0], ["N", "1b", 0.5, 0.5, 0.5]], "relaxed_in": "r²SCAN", "starting_structure": "a calculated one from the Materials Project"}, "ground_state": {"method": "r²SCAN", "program": "dft", "energy_above_hull_meV_per_atom": 42, "magnetic_order": "ferromagnetic"}, "notes_on_the_results": {"notes": ["With 2% less and more volume (steps of 0.02 in ln V), and the shape and atoms relaxed, in the same magnetic order, the pressure changes by +4.51 and −4.20 GPa, which is a bulk modulus of 218 GPa.", "The integral of the spin density's size, which is 2.07 μB per atom, changes by −0.92% when squeezed and by +0.77% when stretched, so d ln m/d ln V is 0.42. The net moment changes by −0.057 and +0.042 μB per formula unit.", "In this method a strain lowers the structure's energy, so it is mechanically unstable, and these results are for it with its symmetry kept.", "The remaining notes are on the crystal's structure and ground state.", "The ground state leaves out spin–orbit coupling, which is strong on Rh, and can change or remove the moments, and with them the order and any gap."]}, "run_times": {"this_property": ["r²SCAN relaxation in a fixed cell, 3 runs (5 atoms, 1,458 k-points, spin-polarised, 1 step): 12 to 13 s each on 4 vCPUs (AMD EPYC), summing to 37 s."]}}